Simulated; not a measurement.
{"formula": "LiCrV(PO4)2(OH)2", "space_group": "P1", "property": "Bader charges", "method": {"name": "r²SCAN+U (U = 1 eV on Cr and 1 eV on V), with Bader's analysis of the density", "program": "our DFT code", "known_error": "In our tests on over 100 crystals, our DFT code's and VASP's mean charges of an element differed by 0.01 e in the median, and by about 0.3 e at most, in perchlorates, where our DFT code's match a calculation with all the electrons."}, "notes": ["Sites are numbered by element in the order of the structure's list, and are given only where an element's atoms differ by 0.05 e or more.", "A Bader charge is not an oxidation state: in a salt it's usually smaller, and in an alloy it also counts how the atoms share the space.", "Our own script averages the atoms' charges, and gives any maximum of the density on a bond between two like atoms of a non-metal or metalloid to those atoms.", "The remaining notes are on the crystal's structure and ground state.", "In our tests on oxides, the gap in r²SCAN with a U missed measured ones by 0.5 eV on average, and was about as often too wide as too narrow.", "r²SCAN+U can choose the wrong magnetic order, or give one to a crystal that really has none."], "caution": "The crystal's structure or ground state is in some doubt; see the notes after the results.", "structure": {"cell": {"a": 5.211, "b": 5.233, "c": 7.251, "alpha": 106.21, "beta": 109.13, "gamma": 98.6}, "sites": [["Li", "1a", -0.0265, -0.0116, -0.0122], ["Cr", "1a", 0.8041, 0.4169, 0.8661], ["V", "1a", 0.8083, 0.4299, 0.3747], ["H", "1a", 0.1454, 0.4482, 0.2034], ["H", "1a", 0.4821, 0.4692, 0.5531], ["P", "1a", 0.1415, 0.0848, 0.6368], ["P", "1a", 0.4775, 0.7671, 0.1033], ["O", "1a", 0.0565, 0.7802, 0.4881], ["O", "1a", 0.105, 0.2739, 0.5052], ["O", "1a", 0.1676, 0.6958, 0.958], ["O", "1a", 0.4465, 0.1568, 0.7837], ["O", "1a", 0.5044, 0.5832, 0.2387], ["O", "1a", 0.5552, 0.0746, 0.2395], ["O", "1a", 0.6833, 0.4825, 0.5989], ["O", "1a", 0.6729, 0.7327, 0.986], ["O", "1a", 0.9496, 0.1089, 0.758], ["O", "1a", 0.9429, 0.3561, 0.139]], "relaxed_in": "r²SCAN+U (U = 1 eV on Cr and 1 eV on V)", "starting_structure": "a calculated one from the Materials Project"}, "values": {"mean_charges_e": {"Li": 0.91, "Cr": 1.98, "V": 2.32, "H": 0.62, "P": 3.9, "O": -1.42}, "charges_of_unlike_sites_e": {"O1": -1.4, "O2": -1.46, "O3": -1.53, "O4": -1.49, "O5": -1.47, "O6": -1.43, "O7": -1.16, "O8": -1.52, "O9": -1.52, "O10": -1.26}, "mean_basin_volumes_Å3": {"Li": 3.1, "Cr": 7.5, "V": 6.9, "H": 1.9, "P": 2.7, "O": 14.6}}, "ground_state": {"method": "r²SCAN+U", "program": "our DFT code", "energy_above_hull_meV_per_atom": 6, "magnetic_order": "ferromagnetic"}, "notes_on_the_results": {"notes": ["The remaining notes are on the crystal's structure and ground state.", "The gap depends on the magnetic order: on the k-points of the final runs in r²SCAN+U, an order with opposed spins at +0.5 meV per Cr or V atom has a gap about 0.4 eV wider than the given order's."]}, "run_times": {"this_property": ["Our DFT code, r²SCAN+U single point with Bader charges (17 atoms, 320 k-points, spin-polarised): 2.0 min on 16 vCPUs (Intel Xeon)."]}}